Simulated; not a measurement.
{"formula": "SrCoTeO5", "space_group": "C2/c", "property": "electric field gradients and quadrupole couplings", "method": {"name": "r²SCAN+U (U = 2.3 eV on Co)", "program": "dft", "known_error": "In our tests on 74 crystals, none a known magnet or with a U, 83 quadrupole couplings lay typically 10% from the measured ones, but small ones can be far off, and in four salts with nearly degenerate d orbitals Fe's Mössbauer splittings were mostly 1.6 to 3 times too large."}, "notes": ["The gradients are for atoms at rest. Vzz is the tensor's principal value of largest size. A coupling is the size of eQVzz/h, for the isotope's tabulated quadrupole moment Q (Stone, IAEA, INDC(NDS)-0833, 2021). A site's number counts its element's sites in the structure's order.", "Spin–orbit coupling is left out, which can move the gradients at and beside Te. In our tests it moved some heavy elements' by next to nothing, and Bi's in Bi₂Se₃ by over half.", "The gradients are those of the magnetic state, whose order, uneven filling of the orbitals or slight distortion can give a site a gradient or an asymmetry that the structure's symmetry forbids. Where it makes a site's atoms differ, the largest is given. An NQR line leaves out the hyperfine field of that order, which would split it.", "The remaining notes are on the crystal's structure and ground state.", "In our tests on oxides, the gap in r²SCAN with a U missed measured ones by 0.5 eV on average, and was about as often too wide as too narrow.", "r²SCAN+U can choose the wrong magnetic order, or give one to a crystal that really has none."], "caution": "The crystal's structure or ground state is in some doubt; see the notes after the results.", "values": {"sites": {"Sr": {"Vzz_1e21_V_per_m2": 12.5, "asymmetry": 0.2, "isotope": "87Sr", "quadrupole_coupling_size_MHz": 92.0, "highest_NQR_line_MHz": 15.3}, "Co": {"Vzz_1e21_V_per_m2": 4.34, "asymmetry": 0.24, "Vzz_axis": "at 68° to its shortest bond (to O)", "isotope": "59Co", "quadrupole_coupling_size_MHz": 44.0, "highest_NQR_line_MHz": 9.38}, "Te": {"Vzz_1e21_V_per_m2": 16.7, "asymmetry": 0.2}, "O1": {"Vzz_1e21_V_per_m2": 13.8, "asymmetry": 0.5, "isotope": "17O", "quadrupole_coupling_size_MHz": 8.53, "highest_NQR_line_MHz": 2.45}, "O2": {"Vzz_1e21_V_per_m2": 11.8, "asymmetry": 0.2, "isotope": "17O", "quadrupole_coupling_size_MHz": 7.3, "highest_NQR_line_MHz": 2.17}, "O3": {"Vzz_1e21_V_per_m2": 12.7, "asymmetry": 0.22, "isotope": "17O", "quadrupole_coupling_size_MHz": 7.86, "highest_NQR_line_MHz": 2.34}}}, "structure": {"cell": {"a": 6.758, "b": 9.449, "c": 7.413, "beta": 112.81}, "sites": [["Sr", "4e", 0, 0.3336, 0.25], ["Co", "4e", 0, 0.6893, 0.25], ["Te", "4a", 0, 0, 0], ["O", "4e", 0, 0.0661, 0.25], ["O", "8f", 0.0944, 0.1889, 0.5863], ["O", "8f", 0.2056, 0.4471, 0.9244]], "relaxed_in": "r²SCAN+U (U = 2.3 eV on Co)", "starting_structure": "a calculated one from the Alexandria database"}, "ground_state": {"method": "r²SCAN+U", "program": "dft", "energy_above_hull_meV_per_atom": 2, "magnetic_order": "antiferromagnetic"}, "notes_on_the_results": {"notes": ["By Löwdin's projections, Co's d orbitals hold 7.23 electrons, and dxy + dx²−y² − (dxz + dyz)/2 − dz² is +0.04, with z along the axis of Vzz. These counts move charge from anions to cations, so they compare only between sites with like neighbours, and to about 0.03 electron. A positive imbalance makes Vzz more positive, but uneven p orbitals, which aren't counted, often outweigh it.", "The remaining notes are on the crystal's structure and ground state.", "The electrons with a U may settle in several states, and this is the lowest that a search found in this cell."]}, "run_times": {"this_property": ["r²SCAN+U single point with electric field gradients (32 atoms, 90 k-points, spin-polarised): 37 s on 16 vCPUs (AMD EPYC).", "r²SCAN+U single point (32 atoms, 90 k-points, spin-polarised): 60 s on 16 vCPUs (AMD EPYC).", "Together these used 26 vCPU-minutes."]}}